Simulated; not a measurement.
{"material": "amorphous SiO₂/largely crystalline HfO₂ with an oxide layer of 75% Pm and 25% Pb", "family": "dipole layers between amorphous silica and largely crystalline hafnia", "design": {"dopant": "Pm", "codopant": "Pb", "share": 25}, "added_cations_1e14_per_cm2": {"Pb": 1.81, "Pm": 5.44}, "method": "Learned potentials made this structure. NEP89 quenched the two films, and PET-MAD relaxed them, and then, with every mass set to 25 u, melted the middle of the stack at 5000 K, held it at 3200 K for 4.5 ps, cooled it to 1400 K in 9 ps and then to 100 K, and relaxed it. r²SCAN in our DFT code at 500 eV (PAW, Γ point, dipole correction) then relaxed it for up to 12 steps, towards 0.12 eV/Å. Atoms tagged 0 stayed where the potentials put them, and those tagged 2 moved as one body. The undoped stacks' and crystalline oxides' values were calculated beforehand in our DFT code, with the same PAW files. A threshold shift is the vacuum step of a blank, which is the same stack with a layer of HfO₂, less this stack's. The learned potential is poor for open 4f shells, so it melted La in place of Pm, and only the DFT relaxation tells the two apart. There Pm is trivalent, with its 4f electrons held in the core, so their levels are left out of the gap.", "check_against_measurements": "This method missed its check: for six elements, differences between mean shifts were 0.32 V off, where 0.25 was allowed and predicting no change gives 0.44. That supports a large change's direction, and not its size. The other quantities are unchecked. No measured shift was compared for Pb. No measured shift was compared for Pm.", "limits": "There is no silicon channel, gate metal or fixed charge, and the layer was put at the interface by hand. The potentials have no explicit long-range electrostatics. PET-MAD's energies favour large dipoles more than r²SCAN's do, so it probably exaggerates differences between layers. The slab's free faces can set its gap. The melt's height is fixed by an assumed volume for each oxide, which the added thickness mostly repeats.", "note": "This is one small glass. Its step scatters from glass to glass by 0.6 to 1.2 V, depending on the layer, so only the mean of many is a prediction. A state's shares are as our DFT code divides it among the atoms, and another division would give other shares.", "caution": "Some of these results are doubtful; see the notes after them.", "zero_of_the_shifts": "The blank only adds HfO₂ to HfO₂, which should shift nothing, yet its vacuum step lies 0.26 ± 0.05 V from that of the stack with no layer, for an unknown cause. So the zero of these shifts is unsure by about that much, and those from the blank were mostly more negative than the measured ones.", "threshold_shift_of_all_cells_V": {"mean": -0.621, "standard_error": 0.069, "cells": 128, "mean_from_the_stack_with_no_layer": -0.356}, "r2SCAN": {"vacuum_step_hafnia_less_silica_eV": -0.8, "slab_gap_eV": 4.086, "highest_filled_state_shares": {"O": 0.95, "Si": 0.0, "Hf": 0.04, "Pm": 0.0, "Pb": 0.0}, "lowest_empty_state_shares": {"O": 0.47, "Si": 0.01, "Hf": 0.37, "Pm": 0.09, "Pb": 0.07}, "threshold_shift_V": -0.566, "largest_force_left_eV_per_angstrom": 0.273, "dopants": {"Pb": {"effective_coordination_number": 3.7, "oxygen_bond_angstrom": 2.39, "share_of_its_oxygens_on_Si": 0.44, "share_of_its_oxygens_on_Hf": 0.56}, "Pm": {"effective_coordination_number": 5.62, "oxygen_bond_angstrom": 2.394, "share_of_its_oxygens_on_Si": 0.45, "share_of_its_oxygens_on_Hf": 0.66}}, "Si_O_Si_bridges": 40, "oxygens_on_one_Si": 16, "O_O_bonds": 0}, "structure_from_the_learned_potentials": {"cell_angstrom": [10.5, 10.5, 30.0], "elements": "O O O O O Si Si O Si Si Si Si O O O O O O Si O O O Si O Si Si O Si Si O O O O O O Si O O O O Si O O O O Si Si Si O O O Si Si Si O O O O O O O Si O O O Si O O Si Si O O Hf O O O Hf Hf O O O O Hf O O Hf O O Hf O Hf O O O Hf O O O O O Hf Hf O O O O O O O Hf O O O O O O O Hf Hf Hf Hf O O O O O Hf O O Hf Hf O O Hf Hf O O Hf Hf O Hf Hf O O O O O Pm O Pm Pb O Pm Pm O Pm O O O Pb Pm O O", "tags": "0001110111010010110000111011001110100011000101001010110000100111100011111221121121211121112222111222211222222112111211222111222222121121121112211111111111111111111", "positions_angstrom": [[0.65, 7.372, 8.912], [7.923, 1.244, 9.141], [8.606, 9.774, 6.128], [2.97, 9.905, 11.112], [3.933, 5.834, 15.908], [8.709, 4.742, 11.77], [7.054, 9.508, 6.571], [8.935, 7.841, 10.414], [7.874, 2.885, 9.523], [7.481, 7.136, 10.282], [3.577, 5.791, 7.503], [3.982, 7.437, 15.514], [9.646, 9.429, 8.436], [1.666, 3.479, 5.576], [8.78, 3.455, 10.756], [0.365, 2.667, 7.674], [1.323, 3.464, 13.316], [9.092, 7.451, 13.865], [6.63, 6.561, 7.306], [2.725, 1.775, 7.198], [2.504, 6.864, 6.904], [7.392, 6.573, 8.751], [0.792, 1.913, 13.158], [2.562, 8.222, 15.454], [5.441, 2.08, 13.741], [6.426, 0.661, 8.878], [5.426, 0.75, 10.163], [8.406, 1.857, 14.189], [10.016, 9.482, 6.868], [9.395, 3.806, 5.803], [1.115, 1.295, 11.663], [8.092, 4.849, 13.323], [6.279, 8.002, 10.894], [0.58, 0.2, 6.685], [4.816, 2.293, 12.233], [1.262, 1.297, 7.687], [8.175, 3.65, 8.116], [7.003, 2.709, 5.877], [6.383, 3.141, 10.146], [4.412, 5.523, 11.167], [0.353, 3.848, 6.527], [1.536, 0.612, 9.116], [5.041, 6.431, 7.595], [3.832, 3.133, 9.991], [3.737, 4.37, 6.757], [8.594, 6.05, 14.451], [5.783, 1.675, 6.186], [3.136, 2.977, 6.192], [7.044, 2.271, 13.414], [4.432, 2.27, 5.459], [8.395, 0.254, 14.546], [7.929, 3.869, 6.53], [3.326, 4.67, 10.32], [1.587, 0.091, 10.679], [6.676, 9.743, 8.144], [6.801, 7.912, 6.401], [5.627, 1.62, 7.821], [6.175, 0.134, 5.744], [8.862, 3.376, 18.269], [0.434, 5.36, 7.144], [0.163, 8.031, 6.451], [10.182, 8.488, 9.64], [0.464, 9.352, 10.77], [7.582, 5.758, 11.163], [9.658, 2.146, 13.222], [0.928, 6.899, 7.357], [2.892, 5.455, 8.934], [7.207, 5.324, 6.419], [5.07, 2.308, 10.642], [1.208, 4.901, 12.522], [1.961, 4.591, 11.127], [1.687, 6.218, 13.305], [8.559, 10.3, 20.439], [1.523, 0.081, 22.528], [10.267, 8.187, 24.538], [0.031, 9.499, 16.136], [8.316, 4.476, 16.738], [3.27, 1.498, 23.011], [4.916, 3.44, 14.52], [10.29, 1.181, 20.812], [6.772, 0.128, 24.483], [3.482, 9.161, 20.451], [10.268, 6.746, 23.015], [4.801, 1.02, 18.877], [10.097, 3.905, 20.47], [8.496, 5.239, 20.37], [5.019, 7.861, 22.724], [10.237, 9.206, 20.168], [1.59, 10.222, 20.367], [1.632, 6.32, 18.838], [5.02, 9.334, 24.113], [8.53, 5.333, 22.529], [3.269, 0.129, 24.484], [8.516, 7.859, 22.727], [3.243, 2.532, 19.231], [3.288, 1.213, 20.927], [1.886, 9.025, 18.531], [6.766, 8.187, 24.541], [5.019, 2.612, 22.721], [6.771, 5.377, 24.483], [5.02, 4.084, 24.112], [1.365, 5.031, 20.416], [8.493, 2.458, 15.701], [10.272, 5.378, 24.488], [3.27, 5.379, 24.486], [3.27, 8.189, 24.539], [8.531, 0.081, 22.529], [1.522, 5.331, 22.529], [10.272, 0.127, 24.486], [10.43, 2.32, 19.031], [8.711, 0.737, 18.663], [8.52, 2.61, 22.726], [3.283, 4.006, 20.68], [8.256, 5.874, 18.342], [1.509, 3.592, 18.901], [1.519, 7.859, 22.728], [4.788, 7.506, 14.055], [9.14, 0.34, 16.525], [3.268, 6.749, 23.013], [6.767, 6.748, 23.015], [1.52, 9.334, 24.114], [6.809, 6.48, 20.859], [6.793, 4.009, 20.339], [3.306, 2.481, 16.992], [5.024, 0.085, 22.528], [10.272, 2.937, 24.536], [8.52, 9.333, 24.113], [6.768, 2.938, 24.537], [1.522, 2.61, 22.724], [1.522, 4.083, 24.113], [4.474, 3.997, 16.513], [3.272, 2.937, 24.538], [4.859, 6.582, 18.872], [5.068, 5.15, 20.385], [6.769, 1.5, 23.013], [10.209, 6.407, 20.846], [7.597, 9.47, 16.778], [8.523, 4.083, 24.113], [3.154, 7.542, 19.226], [6.79, 9.301, 19.902], [5.104, 10.416, 20.48], [10.271, 1.496, 23.012], [5.021, 5.334, 22.527], [3.206, 6.515, 20.921], [5.2, 0.683, 14.473], [10.196, 5.25, 11.98], [1.714, 1.068, 18.95], [6.76, 7.704, 18.12], [0.148, 1.564, 17.077], [5.513, 5.515, 13.189], [4.145, 8.233, 10.178], [9.632, 5.314, 15.458], [2.068, 0.398, 16.48], [6.488, 9.246, 14.766], [4.707, 3.902, 18.636], [6.734, 2.353, 18.756], [7.218, 6.165, 15.332], [1.321, 0.872, 14.266], [6.822, 1.157, 20.896], [10.478, 7.845, 18.229], [0.784, 8.266, 13.97], [6.442, 3.839, 16.792], [4.984, 8.263, 16.527]]}, "structure_after_r2SCAN": {"cell_angstrom": [10.5, 10.5, 30.0], "elements": "O O O O O Si Si O Si Si Si Si O O O O O O Si O O O Si O Si Si O Si Si O O O O O O Si O O O O Si O O O O Si Si Si O O O Si Si Si O O O O O O O Si O O O Si O O Si Si O O Hf O O O Hf Hf O O O O Hf O O Hf O O Hf O Hf O O O Hf O O O O O Hf Hf O O O O O O O Hf O O O O O O O Hf Hf Hf Hf O O O O O Hf O O Hf Hf O O Hf Hf O O Hf Hf O Hf Hf O O O O O Pm O Pm Pb O Pm Pm O Pm O O O Pb Pm O O", "tags": "0001110111010010110000111011001110100011000101001010110000100111100011111221121121211121112222111222211222222112111211222111222222121121121112211111111111111111111", "positions_angstrom": [[0.65, 7.372, 8.912], [7.923, 1.244, 9.141], [8.606, 9.774, 6.128], [2.96, 9.944, 11.171], [3.998, 5.531, 15.107], [8.662, 4.619, 11.696], [7.054, 9.508, 6.571], [8.973, 7.807, 10.422], [7.839, 2.862, 9.487], [7.512, 7.108, 10.286], [3.577, 5.791, 7.503], [3.984, 7.201, 14.858], [9.646, 9.429, 8.436], [1.666, 3.479, 5.576], [8.773, 3.339, 10.716], [0.365, 2.667, 7.674], [1.363, 3.39, 13.27], [8.963, 7.322, 13.571], [6.63, 6.561, 7.306], [2.725, 1.775, 7.198], [2.504, 6.864, 6.904], [7.392, 6.573, 8.751], [0.822, 1.85, 13.023], [2.636, 8.101, 14.804], [5.484, 1.72, 13.458], [6.426, 0.661, 8.878], [5.419, 0.719, 10.137], [8.378, 1.51, 13.871], [10.016, 9.482, 6.868], [9.395, 3.806, 5.803], [1.067, 1.378, 11.486], [7.939, 4.648, 13.203], [6.379, 7.997, 10.976], [0.58, 0.2, 6.685], [4.74, 2.271, 12.091], [1.262, 1.297, 7.687], [8.175, 3.65, 8.116], [7.003, 2.709, 5.877], [6.334, 3.14, 10.074], [4.352, 5.204, 11.205], [0.353, 3.848, 6.527], [1.536, 0.612, 9.116], [5.041, 6.431, 7.595], [3.758, 3.021, 9.806], [3.737, 4.37, 6.757], [8.499, 5.934, 14.218], [5.783, 1.675, 6.186], [3.136, 2.977, 6.192], [7.067, 1.986, 13.059], [4.432, 2.27, 5.459], [8.464, -0.121, 14.026], [7.929, 3.869, 6.53], [3.246, 4.527, 10.241], [1.611, 0.096, 10.662], [6.676, 9.743, 8.144], [6.801, 7.912, 6.401], [5.627, 1.62, 7.821], [6.175, 0.134, 5.744], [8.903, 2.958, 17.931], [0.434, 5.36, 7.144], [0.163, 8.031, 6.451], [10.191, 8.486, 9.634], [0.481, 9.327, 10.794], [7.618, 5.679, 11.067], [9.694, 2.074, 13.155], [0.928, 6.899, 7.357], [2.892, 5.455, 8.934], [7.207, 5.324, 6.419], [5.011, 2.271, 10.502], [1.181, 4.776, 12.401], [1.835, 4.408, 10.971], [1.697, 6.154, 13.031], [8.598, 9.625, 19.768], [1.605, -0.646, 21.855], [10.35, 7.46, 23.865], [0.126, 9.047, 15.559], [8.384, 3.988, 16.336], [3.352, 0.771, 22.339], [5.014, 3.011, 14.377], [10.371, 0.462, 20.175], [6.854, -0.599, 23.81], [3.613, 8.461, 19.74], [10.35, 6.019, 22.342], [4.914, 0.403, 18.209], [10.25, 3.206, 19.991], [8.613, 4.501, 19.709], [5.101, 7.134, 22.052], [10.267, 8.549, 19.417], [1.666, 9.504, 19.677], [1.759, 5.616, 18.138], [5.102, 8.607, 23.44], [8.613, 4.606, 21.856], [3.352, -0.598, 23.812], [8.599, 7.132, 22.054], [3.315, 1.864, 18.652], [3.366, 0.483, 20.258], [1.965, 8.335, 17.893], [6.848, 7.46, 23.868], [5.101, 1.885, 22.048], [6.853, 4.65, 23.811], [5.102, 3.357, 23.439], [1.48, 4.362, 19.776], [8.321, 1.941, 15.455], [10.355, 4.651, 23.815], [3.352, 4.652, 23.813], [3.353, 7.462, 23.866], [8.613, -0.646, 21.856], [1.604, 4.604, 21.856], [10.354, -0.6, 23.813], [10.48, 1.701, 18.503], [8.716, 0.242, 18.075], [8.602, 1.883, 22.053], [3.346, 3.316, 20.087], [8.328, 5.432, 17.814], [1.573, 2.925, 18.312], [1.601, 7.132, 22.055], [4.824, 7.3, 13.402], [9.176, -0.198, 16.013], [3.35, 6.022, 22.341], [6.849, 6.021, 22.342], [1.602, 8.607, 23.441], [6.831, 5.775, 20.194], [6.892, 3.302, 19.758], [3.369, 2.081, 16.458], [5.107, -0.642, 21.855], [10.354, 2.21, 23.863], [8.602, 8.606, 23.441], [6.85, 2.211, 23.864], [1.605, 1.882, 22.052], [1.604, 3.356, 23.44], [4.462, 3.724, 16.217], [3.354, 2.21, 23.865], [4.881, 5.768, 18.002], [5.193, 4.491, 19.758], [6.851, 0.773, 22.34], [10.31, 5.724, 20.156], [7.7, 8.901, 16.226], [8.605, 3.356, 23.44], [3.258, 6.853, 18.518], [6.864, 8.614, 19.18], [5.193, 9.745, 19.783], [10.353, 0.769, 22.339], [5.103, 4.607, 21.854], [3.342, 5.838, 20.221], [5.347, 0.229, 13.996], [10.128, 5.107, 12.023], [1.772, 0.403, 18.305], [6.748, 7.096, 17.394], [0.159, 1.09, 16.526], [5.466, 5.022, 13.135], [4.114, 7.922, 11.074], [9.548, 5.155, 15.17], [2.11, -0.048, 15.963], [6.661, 8.768, 14.227], [4.852, 3.166, 18.167], [6.795, 1.758, 18.157], [7.092, 6.177, 15.007], [1.389, 0.668, 13.953], [6.896, 0.478, 20.209], [10.551, 7.115, 17.547], [0.685, 8.139, 13.47], [6.478, 3.667, 16.41], [5.012, 7.876, 15.945]]}, "notes_on_the_results": {"known_limit": "Where our DFT code holds a lanthanide's 4f shell in the core, it uses pslibrary's PAW files with an added f projector. That projector was set by agreement with VASP, so a repeat in VASP isn't wholly independent. "}, "run_times": ["melt and quench of 2 cells with the learned potential PET-MAD, 64 runs (163 atoms): 2,333 to 4,987 s each on 4 vCPUs (AMD EPYC, Intel Xeon).", "r²SCAN relaxation in our DFT code, 128 runs (163 atoms): 156 to 1,598 s each on 16 vCPUs (AMD EPYC, Intel Xeon).", "HSE06 single point in our DFT code, 4 runs (163 atoms): 1,265 to 1,348 s each on 16 vCPUs (AMD EPYC, Intel Xeon)."]}